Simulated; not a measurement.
{"formula": "SrCdCo2F8", "space_group": "Cmmm", "property": "relaxed structure and formation energy", "method": {"name": "r²SCAN+U (U = 2.3 eV on Co)", "program": "dft", "known_error": "On oxides and halides with a U in our tests, it missed measured formation enthalpies by 0.03 eV per atom and volumes by 1% on average. Its competing phases and elements may have used any of our builds. Put on one zero, their energies agreed within 0.13 meV per atom in nine of ten, but about one magnetic run in fifty ended in another state."}, "notes": ["A learned potential took the relaxation's first steps, and DFT finished it. No distortion of lower symmetry was looked for, except any that an order of spins or orbitals brings, so the crystal may be unstable against one.", "The hull is built from a list of measured and predicted phases of these elements, in the same method. Most of those were relaxed by a learned potential and then loosely by DFT, which in a few left the potential's cell as it was.", "The energies of the metals with a U, and of O₂, F₂ and Cl₂, each have a shift that is fitted to measured formation enthalpies.", "In our tests on fluorides of Cr and Co, the method favoured the metal's higher valence by about 0.2 eV per metal atom, which bears on the energy above the hull.", "A label such as F1 counts that element's sites, in the structure's order.", "The formation energy is relative to fcc Sr (ferromagnetic in r²SCAN, unlike the real metal; the moments lower that metal by about 8 meV per Sr atom), hcp Cd, Co's fitted energy and F₂'s fitted energy.", "Our list of phases has no other structure of this formula, so none was compared.", "In our tests on five chlorides and bromides, the gap in r²SCAN with a U was up to 1.5 eV too narrow. We have tested no fluoride, whose gap may be several eV too narrow.", "r²SCAN+U can choose the wrong magnetic order, or give one to a crystal that really has none."], "caution": "Some of these results are doubtful; see the notes after them.", "values": {"formation_energy_eV_per_atom": -2.791, "energy_above_hull_meV_per_atom": 82, "band_gap_eV": 3.54, "gap_is_direct": true, "least_direct_gap_eV": 3.54, "density_g_per_cm3": 4.54, "volume_Å3_per_atom": 14.33, "magnetic_order": "antiferromagnetic", "kind_of_order_is_decided_in_this_method": true, "net_moment_μB_per_formula_unit": 0.0, "dimensions_of_bonding": 3, "is_polar": false, "nearest_neighbours_Å": {"Co–F": 1.99, "Cd–F": 2.22, "Sr–F": 2.36}, "neighbours": {"Sr": "6 F (2 at 2.36 and 4 at 2.37 Å) [SrF₆ octahedron, angles 81 to 99°]", "Cd": "6 F (4 at 2.22 and 2 at 2.27 Å) [CdF₆ octahedron]", "Co": "6 F (2 at 1.99, 2 at 2.11 and 2 at 2.12 Å) [CoF₆ octahedron, angles 70 to 107°]", "F1": "2 Co at 2.12 Å (110° apart) and 1 Sr at 2.36 Å", "F2": "2 Co at 2.11 Å and 1 Cd at 2.27 Å", "F3": "1 Co at 1.99 Å, 1 Cd at 2.22 Å and 1 Sr at 2.37 Å"}, "shortest_distances_of_other_pairs_Å": {"Co–Co": 3.31, "Sr–Cd": 3.4, "Cd–Co": 3.9, "Sr–Co": 3.94}, "lowest_mixture_of_other_formulas": [{"formula": "CoF2", "space_group": "P4_2/mnm", "share_of_atoms": 0.5, "formation_energy_eV_per_atom": -2.363, "structure_is_from": "the Materials Project"}, {"formula": "CdF2", "space_group": "Fm-3m", "share_of_atoms": 0.25, "formation_energy_eV_per_atom": -2.509, "structure_is_from": "the Materials Project"}, {"formula": "SrF2", "space_group": "Fm-3m", "share_of_atoms": 0.25, "formation_energy_eV_per_atom": -4.254, "structure_is_from": "the Materials Project"}], "energy_above_that_mixture_meV_per_atom": 82}, "structure": {"cell": {"a": 7.069, "b": 7.163, "c": 6.79}, "sites": [["Sr", "2a", 0, 0, 0], ["Cd", "2d", 0, 0, 0.5], ["Co", "4l", 0, 0.5, 0.2564], ["F", "4i", 0, 0.33, 0], ["F", "4j", 0, 0.317, 0.5], ["F", "8o", 0.2183, 0, 0.2654]], "relaxed_in": "r²SCAN+U (U = 2.3 eV on Co)", "before_relaxation": {"source": "a calculated one from the Alexandria database", "space_group": "Cmmm", "cell": {"a": 7.152, "b": 7.268, "c": 6.868}, "sites": [["Sr", "2a", 0, 0, 0], ["Cd", "2d", 0, 0, 0.5], ["Co", "4l", 0, 0.5, 0.2559], ["F", "4i", 0, 0.3296, 0], ["F", "4j", 0, 0.3179, 0.5], ["F", "8o", 0.2188, 0, 0.2635]]}}, "notes_on_the_results": {"notes": ["Through its 6 F, Sr shares edges with 2 Cd, and corners with 8 Co. Through its 6 F, Cd shares edges with 2 Sr, and corners with 8 Co. Through its 6 F, Co shares edges with 2 Co, and corners with 4 Sr and 4 Cd.", "Occupations of the d shells' natural orbitals, out of 1 for each spin, with U = 2.3 eV on Co: Co, majority 1.00 × 4, 0.99 and minority 1.00, 0.99, 0.09, 0.07, 0.03.", "The electrons with a U may settle in several states, and this is the lowest that a search found in this cell.", "The band gap is direct, at Γ."]}, "run_times": {"relaxation_and_ground_state": ["The learned potential PET-OMat, first guess at the structure, which DFT may not use (12 atoms): 9 s on 4 vCPUs (AMD EPYC).", "r²SCAN+U single point, 20 runs: from 8 s (12 atoms, 32 k-points, light settings) to 47 s (12 atoms, 216 k-points, spin-polarised) on 4 vCPUs (Intel Xeon), summing to 7.2 min.", "r²SCAN+U search for the lowest filling of the orbitals, 2 runs (12 atoms, 3×3×3 k-mesh, spin-polarised, light settings): 10 s to 5.2 min each on 4 vCPUs (Intel Xeon).", "r²SCAN+U relaxation (12 atoms, 72 k-points, spin-polarised, 6 steps): 12 s on 16 vCPUs (Intel Xeon).", "r²SCAN+U single point with band energies, 2 runs (12 atoms, 216 k-points, spin-polarised): 26 s (bands at 9 k-points) and 44 s (bands at 79 k-points) on 16 vCPUs (Intel Xeon).", "Together these used 73 vCPU-minutes."]}}